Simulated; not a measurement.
{"film": "amorphous Al₃O₃N", "guest": "Ta", "charge": "0", "method": "Plane-wave PAW DFT in our DFT code, at Γ, in fixed periodic cells with one added atom of the guest. Many starts were proposed by a learned potential, and r²SCAN found every structure here, with a cutoff of 330 eV, coarse grids and a held total spin. Energies are single points at those structures, with a free spin and the program's search for lower electronic states, in r²SCAN, r²SCAN+rVV10 and PBEsol at 570 eV, and in HSE06 and DD-PBE0 at 510 eV. (The cutoffs are smooth, and the program's warnings quote their upper ends, 10% higher.) Another method may prefer another site, spin or path than r²SCAN's. DD-PBE0 is PBE0 with 1/ε∞ of exact exchange, here 0.31. A full shell with a wide gap was tested for a magnetic state only in r²SCAN. There is no spin–orbit coupling, and no thermal or zero-point term. A cell's highest filled and lowest empty Kohn–Sham levels are given where they lie at the guest, shifted for its images, which can put them outside the gap.", "cells": "The film is modelled by 6 periodic cells, with no surface, which were chosen from 12 for a low energy and a wide gap. First the learned potential PET-MAD-S 1.6 quenched them from the melt at a median rate of about 60 K/ps, with springs to keep hot anions from pairing. r²SCAN, in an earlier build of our DFT code, then aged each by keeping whichever of over 100 local disturbances lowered it, and r²SCAN+rVV10 relaxed it to zero stress. This record uses 2 of them.", "check_against_measurements": "This film and charge haven't been checked. In the method's main check, which it missed, singly charged ions' barriers in SiO₂ and As₂Se₃ were about a quarter too low. Six looser comparisons were from 56% too low to 31% too high, and four disputed or doubtful measurements were missed by factors of 2 to 9.", "known_errors": "Cells' barriers scatter by a median 21% of their mean. A missed chain leaves a barrier too high, and a missed site too low. Searched twice as hard from another seed, 11 barriers under 2.8 eV moved by a mean of 7% (37% at worst). Higher ones are usually too high: 11 moved by a mean of 12% (39% at worst), mostly downwards. The RPA, at r²SCAN's structures, differed from 113 full shells' barriers by a mean of 4%, and VASP's r²SCAN from 14 barriers by 1%. In cells four times as large, 9 barriers at charge +1 moved by a mean of 1.4%, and 3 other saddles weren't found again. Real films have rarer and deeper traps, and other defects, than a few small cells do.", "film_alone": {"atoms_in_a_cell": {"Al": 48, "N": 16, "O": 48}, "density_g_per_cm3": 3.19, "r²SCAN_permittivity_at_Γ_as_a_median_of_three_cells": {"static": 8.93, "optical": 3.19}, "gap_at_Γ_eV": {"r²SCAN": 3.8, "r²SCAN+rVV10": 3.74, "PBEsol": 3.14, "HSE06": 4.7, "DD-PBE0": 5.99}}, "definitions": "A cell's barrier is the highest top on the lowest chain of hops found that takes the guest from its lowest site to a site at least 10 Å away, and counts from the lowest site. The search, in r²SCAN, pulled the guest from the low sites in many directions, ran elastic bands between some of them, converged the saddles that mattered, and relaxed to both sides of each. The other methods were run only at the first site and r²SCAN's one or two highest tops, so they can miss their own highest. It's that atom's own barrier, with no field and no other defect. The charge is the whole cell's, and the barrier has no correction for its images. The film's strain energy is that of its atoms as they stand, with the guest taken away, over the untouched film. Its lasting change compares the last site with the first, each emptied and relaxed. Two of the film's atoms count as bonded up to 0.33 Å over their covalent radii's sum, unless both are Si, Ge, B or P and they share two or more N, O or C neighbours. A bond is listed as broken or made only if their distance also changes by over 0.5 Å, and a metal's contacts with metals, Si or Ge aren't listed.", "this_charge's_mean_energy_over_the_stablest_at_mid-gap_eV": {"r²SCAN": 2.62, "HSE06": 3.27}, "mean_barrier_eV": {"r²SCAN": 4.59, "r²SCAN+rVV10": 4.57, "PBEsol": 4.22, "HSE06": 4.64, "DD-PBE0": 4.73}, "methods_spread_percent_of_r²SCAN's": 11, "methods_agree_on_the_cells'_order": true, "rates": {"about": "log₁₀ of the rate a second of such a move, from each method's mean barrier, with an assumed prefactor of 10¹³ a second, no field, and the film and the charge unchanged. An error of 0.2 eV is 1.5 powers of ten at 400 °C.", "100 °C": {"r²SCAN": -49.0, "r²SCAN+rVV10": -48.7, "PBEsol": -44.0, "HSE06": -49.7, "DD-PBE0": -50.9, "r²SCAN's_slowest_and_fastest_cells": [-60.5, -37.5]}, "400 °C": {"r²SCAN": -21.4, "r²SCAN+rVV10": -21.2, "PBEsol": -18.6, "HSE06": -21.7, "DD-PBE0": -22.4, "r²SCAN's_slowest_and_fastest_cells": [-27.7, -15.0]}}, "by_cell": {"cell 1": {"search": "4 paths that a learned potential proposed, 842 pulls and 32 bands met 443 sites and 67 converged saddles, in 40,185 force calls, of which the last 8,358 gained little or nothing.", "barrier_eV": {"r²SCAN": 5.44, "r²SCAN+rVV10": 5.38, "PBEsol": 4.96, "HSE06": 5.46, "DD-PBE0": 5.57}, "r²SCAN": {"lowest_site": {"film's_bonds_changed": {"broken": {"Al–O": 7, "Al–N": 3}, "made": {"Al–O": 6}}, "neighbours_Å": "O 1.96, N 2.13, N 2.25, O 2.40, Al 2.63, Al 2.70, O 2.70, Al 3.31", "guest's_Bader_charge_e": 0.72, "cell's_moment_μB": 1.0, "guest's_Hirshfeld_moment_μB": 0.55, "highest_filled_level": {"over_the_film's_valence_edge_eV": 2.46, "share_on_the_guest": 0.38}, "lowest_empty_level": {"over_the_film's_valence_edge_eV": 3.63, "share_on_the_guest": 0.41}, "film's_strain_energy_eV": 9.21, "atoms_within_3.6_Å_of_the_guest_xyz": "O 0.70 0.31 1.80; N -1.51 1.50 0.19; N 1.90 -0.39 -1.14; O 1.03 2.08 -0.62; Al 0.54 -2.36 1.04; Al -1.95 -1.86 -0.25; O -0.45 0.35 -2.64; Al -0.70 2.84 -0.77; Al 2.58 1.29 -0.99; Al 1.20 -0.49 -2.78; Al -1.73 1.83 1.99; Al -2.01 -1.27 2.30; Al 2.20 1.15 2.19; O 2.40 -1.96 1.23; Al 3.02 -1.63 -0.41; O 3.25 1.20 0.66; Al -2.32 -0.01 -2.69; O -0.74 -2.60 2.33"}, "highest_top": {"distance_from_the_lowest_site_Å": 6.4, "film's_bonds_changed_since_then": {"broken": {"Al–N": 1, "Al–O": 9}, "made": {"Al–O": 9, "Al–N": 2}}, "neighbours_Å": "O 1.90, O 2.04, O 2.05, O 2.16, O 2.21, Al 2.61, O 2.92", "guest's_Bader_charge_e": 1.5, "cell's_moment_μB": 1.0, "guest's_Hirshfeld_moment_μB": 0.65, "highest_filled_level": {"over_the_film's_valence_edge_eV": 1.74, "share_on_the_guest": 0.54}, "lowest_empty_level": {"over_the_film's_valence_edge_eV": 3.36, "share_on_the_guest": 0.49}, "film's_strain_energy_eV": 15.59, "atoms_within_3.6_Å_of_the_guest_xyz": "O -0.97 0.08 1.63; O 0.72 0.55 -1.83; O -1.62 -0.96 -0.79; O 2.10 -0.47 0.23; O 0.22 -2.13 0.54; Al -0.73 2.48 -0.31; Al -0.95 0.61 -2.43; Al -0.58 -1.70 2.12; O 1.76 1.69 1.59; Al 2.51 0.01 -1.54; O 1.23 -1.03 2.65; Al -1.12 -2.94 -0.55; Al 1.95 -2.31 1.17; Al 2.73 0.16 1.99; O 0.87 3.22 -0.62; O -2.28 -2.04 1.47; O -2.00 1.97 -2.02; Al -3.33 -0.87 0.49; O 1.99 -1.44 -2.50; Al -2.17 0.72 2.74"}, "hops": [{"top_eV": 5.21, "neighbours_at_the_top_Å": "O 2.00, O 2.22, O 2.36, Al 2.71, Al 2.82, N 2.83, N 2.85, Al 2.87, O 2.92, N 2.94, Al 3.08, Al 3.17", "next_site_eV": 4.46, "neighbours_there_Å": "O 2.08, O 2.08, O 2.16, N 2.42, N 2.68, Al 2.70, Al 2.73", "guest_moves_Å": 3.6, "film's_largest_move_Å": 1.6, "lesser_sites_passed": 2}, {"top_eV": 5.3, "neighbours_at_the_top_Å": "O 1.92, O 1.93, O 2.37, Al 2.53, O 2.70, Al 3.50", "next_site_eV": 4.06, "neighbours_there_Å": "O 1.89, O 2.01, O 2.09, O 2.15, O 2.42, O 2.45, Al 2.57", "guest_moves_Å": 2.1, "film's_largest_move_Å": 1.1, "lesser_sites_passed": 1}, {"top_eV": 5.44, "neighbours_at_the_top_Å": "O 1.90, O 2.04, O 2.05, O 2.16, O 2.21, Al 2.61, O 2.92", "next_site_eV": 3.13, "neighbours_there_Å": "O 1.97, O 1.97, O 2.05, O 2.33, O 2.51, Al 2.52", "guest_moves_Å": 1.6, "film's_largest_move_Å": 2.2, "lesser_sites_passed": 2}, {"top_eV": 4.6, "neighbours_at_the_top_Å": "O 1.87, O 1.96, O 2.11, O 2.19", "next_site_eV": 3.62, "neighbours_there_Å": "O 1.91, O 2.10, O 2.11, O 2.19, Al 2.73, O 2.81", "guest_moves_Å": 2.3, "film's_largest_move_Å": 1.2, "lesser_sites_passed": 1}, {"top_eV": 4.1, "top_is": "the highest point of a pull or a band, as no saddle converged", "neighbours_at_the_top_Å": "O 1.98, O 2.18, O 2.28, O 2.34, O 2.43, O 2.47, Al 2.61, N 2.86", "next_site_eV": 3.15, "neighbours_there_Å": "O 1.98, O 1.99, O 2.17, O 2.37, O 2.41, Al 2.68, O 2.85", "guest_moves_Å": 0.8, "film's_largest_move_Å": 1.2, "lesser_sites_passed": 4}, {"top_eV": 5.03, "neighbours_at_the_top_Å": "O 1.88, O 2.05, O 2.16, Al 2.45, N 2.52, O 2.65, Al 2.65, O 2.75", "next_site_eV": 4.16, "neighbours_there_Å": "O 1.87, O 2.02, N 2.24, N 2.30, O 2.32, Al 2.52, Al 2.62, O 2.85", "guest_moves_Å": 1.5, "film's_largest_move_Å": 1.2}], "film's_bonds_changed_at_the_end": {"broken": {"Al–N": 4, "Al–O": 14}, "made": {"Al–O": 12, "Al–N": 6}}, "lasting_change_in_the_film_eV": 0.15}}, "cell 2": {"search": "9 paths that a learned potential proposed, 400 pulls and 23 bands met 241 sites and 47 converged saddles, in 19,884 force calls, of which the last 3,896 gained little or nothing.", "barrier_eV": {"r²SCAN": 3.74, "r²SCAN+rVV10": 3.75, "PBEsol": 3.48, "HSE06": 3.83, "DD-PBE0": 3.9}, "r²SCAN": {"lowest_site": {"film's_bonds_changed": {"broken": {"Al–O": 9, "Al–N": 1}, "made": {"Al–O": 10}}, "neighbours_Å": "O 2.00, O 2.04, O 2.16, N 2.27, Al 2.52", "guest's_Bader_charge_e": 0.27, "cell's_moment_μB": 1.0, "guest's_Hirshfeld_moment_μB": 0.67, "highest_filled_level": {"over_the_film's_valence_edge_eV": 2.33, "share_on_the_guest": 0.27}, "lowest_empty_level": {"over_the_film's_valence_edge_eV": 3.61, "share_on_the_guest": 0.47}, "film's_strain_energy_eV": 10.35, "atoms_within_3.6_Å_of_the_guest_xyz": "O -0.47 -0.39 -1.91; O 0.54 1.83 0.71; O -1.07 -1.82 0.49; N -1.94 0.69 0.95; Al 2.20 -1.13 0.47; Al 1.47 -1.32 -1.88; Al -2.60 -1.00 0.75; Al 1.96 1.33 1.70; Al -1.96 -1.37 -2.09; O -0.50 -0.48 3.20; Al -1.66 0.81 2.76; O -3.22 -0.81 -0.90; Al -0.85 -3.39 -0.29; Al 0.47 3.54 0.32"}, "highest_top": {"distance_from_the_lowest_site_Å": 5.3, "film's_bonds_changed_since_then": {"broken": {"Al–O": 12, "Al–N": 3}, "made": {"Al–O": 13, "Al–N": 2}}, "neighbours_Å": "N 1.84, O 2.21, O 2.23, Al 2.51, N 2.85", "guest's_Bader_charge_e": 0.78, "cell's_moment_μB": 1.0, "guest's_Hirshfeld_moment_μB": 0.92, "film's_strain_energy_eV": 7.74, "atoms_within_3.6_Å_of_the_guest_xyz": "N 0.20 -1.63 0.82; O 0.64 1.78 1.14; O -1.76 0.59 -1.24; Al 0.48 -0.88 -2.30; Al -1.09 1.82 1.82; Al -0.75 -2.72 -0.39; N 2.24 0.25 -1.75; O 2.63 0.07 1.40; Al 0.34 -1.59 2.65; Al -1.12 1.69 -2.46; Al 3.22 0.43 -0.23; Al 0.35 3.24 0.02; N -2.19 0.48 2.42; Al -2.60 -0.83 -1.96; Al 1.81 1.15 2.60; N 0.20 2.91 -1.82; N 0.11 0.70 -3.38; O 0.63 0.10 3.47"}, "hops": [{"top_eV": 3.48, "neighbours_at_the_top_Å": "O 2.00, O 2.02, N 2.33, O 2.48, Al 2.58, O 2.77", "next_site_eV": 1.72, "neighbours_there_Å": "O 2.12, O 2.25, O 2.28, N 2.29, O 2.32, N 2.67", "guest_moves_Å": 2.8, "film's_largest_move_Å": 2.7, "lesser_sites_passed": 3}, {"top_eV": 3.52, "neighbours_at_the_top_Å": "N 2.05, O 2.07, O 2.12, O 2.23, N 2.64, Al 2.69, O 2.78, Al 2.87", "next_site_eV": 1.85, "neighbours_there_Å": "N 1.92, O 2.01, N 2.19, O 2.48, Al 2.58, O 2.68, O 2.90", "guest_moves_Å": 1.5, "film's_largest_move_Å": 1.5, "lesser_sites_passed": 3}, {"top_eV": 3.74, "neighbours_at_the_top_Å": "N 1.84, O 2.21, O 2.23, Al 2.51, N 2.85", "next_site_eV": 1.41, "neighbours_there_Å": "N 1.97, O 2.06, N 2.19, Al 2.65, O 2.66, Al 2.71, O 2.92", "guest_moves_Å": 3.3, "film's_largest_move_Å": 1.6, "lesser_sites_passed": 3}, {"top_eV": 2.98, "neighbours_at_the_top_Å": "O 2.01, N 2.10, O 2.35, O 2.38, Al 2.43, Al 2.53, O 2.76, Al 2.78", "next_site_eV": 1.54, "neighbours_there_Å": "N 1.92, O 2.00, O 2.15, O 2.26, Al 2.49, Al 2.52, Al 3.13", "guest_moves_Å": 1.7, "film's_largest_move_Å": 2.2, "lesser_sites_passed": 5}, {"top_eV": 3.21, "neighbours_at_the_top_Å": "O 1.98, O 2.00, O 2.05, N 2.14, Al 2.62, Al 2.69", "next_site_eV": 0.76, "neighbours_there_Å": "O 2.01, O 2.16, N 2.35, O 2.59, Al 2.67, Al 2.72, O 2.93", "guest_moves_Å": 2.4, "film's_largest_move_Å": 2.0, "lesser_sites_passed": 3}, {"top_eV": 3.54, "top_is": "the highest point of a pull or a band, as no saddle converged", "neighbours_at_the_top_Å": "O 2.02, O 2.10, O 2.20, N 2.35, Al 2.64, Al 2.69, O 2.76, N 2.90, Al 3.13", "next_site_eV": 1.79, "neighbours_there_Å": "O 2.18, N 2.23, O 2.28, O 2.33, O 2.37, N 2.89", "guest_moves_Å": 4.0, "film's_largest_move_Å": 1.5, "lesser_sites_passed": 11}], "film's_bonds_changed_at_the_end": {"broken": {"Al–O": 12}, "made": {"Al–O": 11, "Al–N": 1}}, "lasting_change_in_the_film_eV": -3.1}}}, "run_times": ["further relaxations at one charge, in r²SCAN at the searches' cutoff, in our DFT code, 2 runs (113 atoms): 127 to 132 s each on one H100.", "a stretch of the search for hops, in r²SCAN at the searches' cutoff, in our DFT code, 7 runs (113 atoms): 721 to 3,797 s each on one H100.", "searches for saddles and their ends with a learned potential, and not DFT, 4 runs (113 atoms): 655 to 946 s each on one shared H100.", "saddles from proposed paths, in r²SCAN at the searches' cutoff, in our DFT code, 2 runs (113 atoms): 167 to 481 s each on one H100.", "bands that could complete a lower chain, in r²SCAN at the searches' cutoff, in our DFT code, 3 runs (113 atoms): 112 to 158 s each on one H100.", "single points in r²SCAN, with the search for lower states, in our DFT code, 8 runs (112 to 113 atoms): 41 to 1,127 s each on 8 vCPUs (AMD EPYC 9755).", "single points in r²SCAN, then r²SCAN+rVV10, then PBEsol, with the search for lower states, in our DFT code, 6 runs (113 atoms): 169 to 258 s each on 8 vCPUs (AMD EPYC 9755).", "single points in HSE06, then DD-PBE0, with the search for lower states, in our DFT code, 6 runs (113 atoms): 27 to 68 s each on one H100.", "relaxations of the film with the guest taken out, in r²SCAN at the searches' cutoff, in our DFT code, 2 runs (112 atoms): 261 to 519 s each on 4 vCPUs (AMD EPYC 9755)."]}